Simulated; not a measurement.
{"formula": "PtAl", "space_group": "P2_13", "property": "relaxed structure and ground state", "method": {"name": "LDA", "program": "dft", "in_general": "The crystal is relaxed with density functional theory in a plane-wave PAW code, using LDA, the local density approximation, with spin. DFT starts from a learned potential's guess (PET-MAD or PET-OMat) where that lies near the starting structure, and from the starting structure too where the guess goes far. A few collinear magnetic orders are tried wherever a moment survives, and the relaxation keeps the starting symmetry unless such an order lowers it. All this is at 0 K, for perfectly ordered crystals, without zero-point energy, spin–orbit coupling, a Hubbard U or long-range dispersion forces.", "caveats": ["Its PAW files were made for PBE, and in tests two programs' LDA formation energies typically differed by 0.01 eV per atom, and by 0.02 in oxides."]}, "structure": {"cell": {"a": 4.834}, "sites": [["Pt", "4a", 0.0956, 0.0956, 0.0956], ["Al", "4a", 0.4059, 0.4059, 0.4059]], "relaxed_in": "LDA", "starting_structure": "a calculated one from the Materials Project", "before_relaxation": {"space_group": "P2_13", "cell": {"a": 4.879}, "sites": [["Pt", "4a", 0.0949, 0.0949, 0.0949], ["Al", "4a", 0.406, 0.406, 0.406]]}}, "values": {"volume_Å3_per_atom": 14.12, "density_g_per_cm3": 13.06, "formation_energy_eV_per_atom": -1.077, "band_gap_eV": 0.0, "magnetic_order": "none"}, "notes_on_the_results": {"notes": ["Relaxed PtAl: space group P2_13, 8 atoms in the primitive cell, 14.12 Å³ per atom, 13.06 g/cm³", "Neighbours: Pt has 7 Al (3 at 2.58, 3 at 2.59 and 1 at 2.60 Å) and 6 Pt at 2.99 Å. Al has 7 Pt (3 at 2.58, 3 at 2.59 and 1 at 2.60 Å) and 6 Al at 2.99 Å.", "Formation energy: −1.077 eV per atom, from fcc Pt (space group Fm-3m) and fcc Al (space group Fm-3m).", "Magnetism: no moments. No lower state came from starting with parallel spins.", "Band gap (LDA): none, so it is a metal. Its electrons could fill whole bands, but these overlap the next by at least 1.17 eV. The density of states at the Fermi level, averaged over about 0.1 eV, is 0.15 per eV per atom."]}, "run_times": {"this_calculation": ["LDA single point, 5 runs (8 atoms): from 5 s (250 k-points, light settings) to 10 s (864 k-points) on 4 vCPUs (Intel Xeon), summing to 38 s.", "LDA relaxation (8 atoms, 432 k-points, 5 steps): 11 s on 4 vCPUs (Intel Xeon).", "LDA single point with band energies (8 atoms, 432 k-points, bands at 121 k-points): 18 s on 4 vCPUs (Intel Xeon).", "Together these used 4.5 vCPU-minutes."]}}